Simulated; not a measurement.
{"formula": "TaPd2", "space_group": "Immm", "property": "surface energy and work function", "of": {"face": "(0 1 1)", "termination": "Pd, with Ta at 1.17 Å beneath it as cut"}, "method": {"name": "r²SCAN on a slab", "program": "dft", "known_error": "In our r²SCAN tests, work functions were 0.2 eV too low on average and up to 0.7 (37 faces of 16 crystals), and five elements' mean surface energies within 21% of measurement; compounds' are untested."}, "notes": ["The surface stress is rough: in our test on one face of a metal, it went from 0.8 to 1.9 N/m with the mesh and the thickness.", "The cut breaks 29.9 Ta–Pd (2.77 Å) and 22.4 Pd–Pd (2.79 Å) bonds per nm², for the two new faces together.", "The slab is bare and stoichiometric. A learned potential (PET-OMat) chose its cut and starting positions, from which r²SCAN relaxed it. A reconstruction may have been missed, and no other thickness was tried.", "The values leave out spin–orbit coupling."], "caution": "The crystal's structure or ground state is in some doubt; see the notes after the results.", "structure": {"cell": {"a": 2.881, "b": 3.83, "c": 8.447}, "sites": [["Ta", "2a", 0, 0, 0], ["Pd", "4i", 0, 0, 0.335]], "relaxed_in": "r²SCAN", "starting_structure": "a measured one from the Crystallography Open Database", "slab": {"atoms": 12, "thickness_A": 14.0, "surface_cell": {"a": 2.88, "b": 4.86, "gamma": 72.7}}}, "values": {"surface_energy_J_per_m2": 2.47, "work_function_eV": 4.77, "tensile_surface_stress_averaged_over_directions_N_per_m": 3.6, "outer_atoms_move_out_from_slab_middle_A": {"Pd": -0.03}}, "ground_state": {"method": "r²SCAN", "program": "dft", "energy_above_hull_meV_per_atom": 0, "magnetic_order": "none"}, "notes_on_the_results": {"notes": ["The remaining notes are on the crystal's structure and ground state.", "Learned potentials relaxed some other structures of this formula and put them higher, and DFT didn't calculate them, so one may still be lower."]}, "run_times": {"this_property": ["The learned potential PET-OMat, screening and relaxations of candidate slabs, 3 runs (at most 112 atoms): from 18 s (1 face) to 51 s (13 faces) on 16 vCPUs, summing to 88 s.", "r²SCAN relaxation in a fixed cell, 3 runs (cell with vacuum): from 29 s (12 atoms, 130 k-points, 4 steps) to 2.7 min (21 atoms, 64 k-points, 6 steps) on 16 vCPUs (AMD EPYC), summing to 4.2 min.", "r²SCAN single point, 3 runs (cell with vacuum): from 17 s (12 atoms, 285 k-points) to 45 s (21 atoms, 144 k-points) on 16 vCPUs, summing to 1.7 min.", "r²SCAN single point, 3 runs (3 atoms): from 15 s (4,176 k-points) to 79 s (4,560 k-points) on 4 vCPUs, summing to 2.0 min.", "Together these used 2.1 vCPU-hours.", "These runs were for 3 cuts of its faces together."]}}